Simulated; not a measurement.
{"series": "Permittivity and gap: rutile TiO₂, as a (001) film clamped to the lattice of an electrode", "what_changes": "the electrode", "about": "These values are gathered from the members' own records, and the series may have further members that aren't given here. A pair of members is compared in the methods that have both. The methods disagree on it if two put it in opposite orders, each by more than any stated margin, and it's otherwise too close to tell if one is within that margin. Signs are counted likewise. A percentage is null where the mean size is within the margin. Agreement between methods doesn't show that they're right.", "quantities": [{"quantity": "1000 over the static permittivity normal to the film", "methods_and_checks": ["DFT in VASP at 0 K, in small ordered cells, from structures that the learned potential PET-MAD proposed. Each functional has its own relaxations. A ferroelectric cell's permittivity is that of one frozen domain. So a dopant or strain that makes it more polar can lower it here, and yet raise it at room temperature, by bringing the Curie point nearer. No such permittivity has a check against measurements. Of the checks against measurements that bear on such cells, r²SCAN+rVV10 passed 1 and missed 3, as the members' records say. Undoped rutile TiO₂ is much too soft here. Its permittivity in r²SCAN+rVV10 is about 270 along a and 440 along c, against a measured 90 and 167 at room temperature, and 115 and 251 at 4 K (Samara and Peercy). So it probably turns polar too readily with strain or dopants. In PBEsol even the stress-free crystal distorts, by its vibration at (½, ½, ¼), which the real one doesn't."], "members": [{"member": "IrO₂", "r²SCAN+rVV10": 4.0, "PBEsol": 2.5, "LDA": 4.8}, {"member": "MoO₂", "r²SCAN+rVV10": 11.2, "PBEsol": 10.9, "LDA": 10.6}, {"member": "RhO₂", "r²SCAN+rVV10": 4.0, "PBEsol": 2.6, "LDA": 4.9}, {"member": "RuO₂", "r²SCAN+rVV10": 4.0, "PBEsol": 2.6, "LDA": 4.9}, {"member": "SnO₂", "r²SCAN+rVV10": 6.1, "PBEsol": 6.5, "LDA": 5.4}, {"member": "WO₂", "r²SCAN+rVV10": 13.6, "PBEsol": 13.8, "LDA": 13.8}], "agreement": {"margin": 0.4, "all methods": {"on_each_member's_sign": {"agree": 6, "disagree": 0}, "on_each_pair's_order": {"agree": 12, "disagree": 0, "too_close_to_tell": 3}}, "PBEsol against r²SCAN+rVV10": {"on_each_member's_sign": {"agree": 6, "disagree": 0}, "on_each_pair's_order": {"agree": 12, "disagree": 0, "too_close_to_tell": 3}, "mean_difference": -0.667, "mean_absolute_difference_as_percent_of_the_mean_size": 12.1, "mean_absolute_difference_in_changes_between_members_as_percent_of_their_mean_size": 21.5}, "LDA against r²SCAN+rVV10": {"on_each_member's_sign": {"agree": 6, "disagree": 0}, "on_each_pair's_order": {"agree": 12, "disagree": 0, "too_close_to_tell": 3}, "mean_difference": 0.25, "mean_absolute_difference_as_percent_of_the_mean_size": 9.6, "mean_absolute_difference_in_changes_between_members_as_percent_of_their_mean_size": 18.3}}}, {"quantity": "1000 over the mean static permittivity", "methods_and_checks": ["DFT in VASP at 0 K, in small ordered cells, from structures that the learned potential PET-MAD proposed. Each functional has its own relaxations. A ferroelectric cell's permittivity is that of one frozen domain. So a dopant or strain that makes it more polar can lower it here, and yet raise it at room temperature, by bringing the Curie point nearer. No such permittivity has a check against measurements. Of the checks against measurements that bear on such cells, r²SCAN+rVV10 passed 1 and missed 3, as the members' records say. Undoped rutile TiO₂ is much too soft here. Its permittivity in r²SCAN+rVV10 is about 270 along a and 440 along c, against a measured 90 and 167 at room temperature, and 115 and 251 at 4 K (Samara and Peercy). So it probably turns polar too readily with strain or dopants. In PBEsol even the stress-free crystal distorts, by its vibration at (½, ½, ¼), which the real one doesn't."], "members": [{"member": "IrO₂", "r²SCAN+rVV10": 5.2, "PBEsol": 3.7, "LDA": 6.1}, {"member": "MoO₂", "r²SCAN+rVV10": 16.2, "PBEsol": 16.4, "LDA": 15.8}, {"member": "RhO₂", "r²SCAN+rVV10": 5.3, "PBEsol": 3.8, "LDA": 6.1}, {"member": "RuO₂", "r²SCAN+rVV10": 5.3, "PBEsol": 3.8, "LDA": 6.1}, {"member": "SnO₂", "r²SCAN+rVV10": 8.4, "PBEsol": 9.7, "LDA": 8.1}, {"member": "WO₂", "r²SCAN+rVV10": 20.3, "PBEsol": 21.3, "LDA": 21.0}], "agreement": {"margin": 0.4, "all methods": {"on_each_member's_sign": {"agree": 6, "disagree": 0}, "on_each_pair's_order": {"agree": 12, "disagree": 0, "too_close_to_tell": 3}}, "PBEsol against r²SCAN+rVV10": {"on_each_member's_sign": {"agree": 6, "disagree": 0}, "on_each_pair's_order": {"agree": 12, "disagree": 0, "too_close_to_tell": 3}, "mean_difference": -0.333, "mean_absolute_difference_as_percent_of_the_mean_size": 11.5, "mean_absolute_difference_in_changes_between_members_as_percent_of_their_mean_size": 20.8}, "LDA against r²SCAN+rVV10": {"on_each_member's_sign": {"agree": 6, "disagree": 0}, "on_each_pair's_order": {"agree": 12, "disagree": 0, "too_close_to_tell": 3}, "mean_difference": 0.417, "mean_absolute_difference_as_percent_of_the_mean_size": 6.4, "mean_absolute_difference_in_changes_between_members_as_percent_of_their_mean_size": 8.9}}}, {"quantity": "the permittivity between fields of ±1 MV/cm normal to the film", "methods_and_checks": ["DFT in VASP at 0 K, in small ordered cells, from structures that the learned potential PET-MAD proposed. Each functional has its own relaxations. Of the checks against measurements that bear on such cells, r²SCAN+rVV10 passed none and missed 1, as the members' records say."], "members": [{"member": "IrO₂", "r²SCAN+rVV10": 227.0, "PBEsol": 298.0, "LDA": 196.0}, {"member": "MoO₂", "r²SCAN+rVV10": 88.6, "PBEsol": 92.0, "LDA": 95.3}, {"member": "RhO₂", "r²SCAN+rVV10": 224.0, "PBEsol": 295.0, "LDA": 193.0}, {"member": "RuO₂", "r²SCAN+rVV10": 221.0, "PBEsol": 294.0, "LDA": 190.0}, {"member": "SnO₂", "r²SCAN+rVV10": 171.0, "PBEsol": 160.0, "LDA": 197.0}, {"member": "WO₂", "r²SCAN+rVV10": 73.4, "PBEsol": 72.5, "LDA": 72.2}], "agreement": {"margin": 5.9, "all methods": {"on_each_member's_sign": {"agree": 6, "disagree": 0}, "on_each_pair's_order": {"agree": 9, "disagree": 1, "too_close_to_tell": 5}}, "PBEsol against r²SCAN+rVV10": {"on_each_member's_sign": {"agree": 6, "disagree": 0}, "on_each_pair's_order": {"agree": 12, "disagree": 0, "too_close_to_tell": 3}, "mean_difference": 34.4, "mean_absolute_difference_as_percent_of_the_mean_size": 22.9, "mean_absolute_difference_in_changes_between_members_as_percent_of_their_mean_size": 57.4}, "LDA against r²SCAN+rVV10": {"on_each_member's_sign": {"agree": 6, "disagree": 0}, "on_each_pair's_order": {"agree": 10, "disagree": 1, "too_close_to_tell": 4}, "mean_difference": -10.2, "mean_absolute_difference_as_percent_of_the_mean_size": 12.6, "mean_absolute_difference_in_changes_between_members_as_percent_of_their_mean_size": 35.0}}}, {"quantity": "the gap, in eV", "methods_and_checks": ["DFT in VASP at 0 K, in small ordered cells, from structures that the learned potential PET-MAD proposed. Each functional has its own relaxations, but for the hybrids and any G₀W₀, which are on the r²SCAN+rVV10 structures. Of the checks against measurements that bear on such cells, HSE06 passed 1 and missed none, as the members' records say."], "members": [{"member": "IrO₂", "r²SCAN+rVV10": 2.24, "PBEsol": 1.87, "LDA": 1.86, "HSE06": 3.47, "dielectric-dependent hybrid": 3.03}, {"member": "MoO₂", "r²SCAN+rVV10": 2.67, "PBEsol": 2.33, "LDA": 2.25, "HSE06": 3.84, "dielectric-dependent hybrid": 3.68}, {"member": "RhO₂", "r²SCAN+rVV10": 2.25, "PBEsol": 1.87, "LDA": 1.86, "HSE06": 3.47, "dielectric-dependent hybrid": 3.03}, {"member": "RuO₂", "r²SCAN+rVV10": 2.25, "PBEsol": 1.87, "LDA": 1.86, "HSE06": 3.48, "dielectric-dependent hybrid": 3.04}, {"member": "SnO₂", "r²SCAN+rVV10": 2.42, "PBEsol": 2.13, "LDA": 2.03, "HSE06": 3.59, "dielectric-dependent hybrid": 3.33}, {"member": "WO₂", "r²SCAN+rVV10": 2.78, "PBEsol": 2.46, "LDA": 2.39, "HSE06": 3.96, "dielectric-dependent hybrid": 3.84}], "agreement": {"margin": 0.02, "all methods": {"on_each_member's_sign": {"agree": 6, "disagree": 0}, "on_each_pair's_order": {"agree": 12, "disagree": 0, "too_close_to_tell": 3}}, "PBEsol against r²SCAN+rVV10": {"on_each_member's_sign": {"agree": 6, "disagree": 0}, "on_each_pair's_order": {"agree": 12, "disagree": 0, "too_close_to_tell": 3}, "mean_difference": -0.347, "mean_absolute_difference_as_percent_of_the_mean_size": 14.2, "mean_absolute_difference_in_changes_between_members_as_percent_of_their_mean_size": 16.0}, "LDA against r²SCAN+rVV10": {"on_each_member's_sign": {"agree": 6, "disagree": 0}, "on_each_pair's_order": {"agree": 12, "disagree": 0, "too_close_to_tell": 3}, "mean_difference": -0.393, "mean_absolute_difference_as_percent_of_the_mean_size": 16.2, "mean_absolute_difference_in_changes_between_members_as_percent_of_their_mean_size": 4.8}, "HSE06 against r²SCAN+rVV10": {"on_each_member's_sign": {"agree": 6, "disagree": 0}, "on_each_pair's_order": {"agree": 12, "disagree": 0, "too_close_to_tell": 3}, "mean_difference": 1.2, "mean_absolute_difference_as_percent_of_the_mean_size": 49.3, "mean_absolute_difference_in_changes_between_members_as_percent_of_their_mean_size": 12.6}, "dielectric-dependent hybrid against r²SCAN+rVV10": {"on_each_member's_sign": {"agree": 6, "disagree": 0}, "on_each_pair's_order": {"agree": 12, "disagree": 0, "too_close_to_tell": 3}, "mean_difference": 0.89, "mean_absolute_difference_as_percent_of_the_mean_size": 36.6, "mean_absolute_difference_in_changes_between_members_as_percent_of_their_mean_size": 52.8}}}]}